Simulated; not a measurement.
{"material": "amorphous Nb₀.₈Y₀.₂O₂.₃ on GaN", "family": "amorphous insulators on GaN and silicon carbide", "design": {"channel": "GaN", "host": "Nb", "guest": "Y", "share": 0.2, "nitrogen": 0}, "what": "one periodic stack of amorphous Nb₀.₈Y₀.₂O₂.₃ and GaN(0001), with two interfaces", "formula": "Ga120Nb24Y6H18N120O78", "method": "Quenched from the melt with the learned potential PET-MAD, and partly relaxed in r²SCAN with the channel's inner planes held. The barriers use this stack's line-up, HSE06 edges for the channel, and dielectric-dependent PBE0 edges for the vibrating glass. The channel is two mirrored halves, whose backs are capped with hydrogen and face each other across a gap.", "check_against_measurements": {"summary": "Barriers for holes were compared with 18 photoemission values from three groups, mostly of simple oxides on GaN. A change of insulator within one group's values was 0.63 eV off, against 1.03 eV for predicting no change, but among the metal oxides alone it was hardly better than predicting no change. Barriers for electrons failed the same check (1.6 eV off, no better than no change), and oxynitrides, the interface's own dipole and the other properties are unchecked.", "properties": {"barrier for holes": {"bar": "missed, with an error in a change of 0.63 eV, where 0.5 was allowed and predicting no change gives 1.03", "least_change_taken_as_resolved": "0.65 eV"}}, "failed": {"barrier for electrons": "an error in a change of 1.63 eV, against a bar of 0.50 and 1.60 for predicting no change"}}, "known_limit": "Against 12 measured cases on GaN and SiC, ten of this method's conduction edges were within about 0.8 eV, as often high as low. MgO's was about 3 eV too low, and that of an oxide of Al and Ti 1.5 eV too high. So a change in the barrier for electrons between insulators was no better than predicting none.", "caveats": ["By our own rule, a cell is partly crystallised if its cations' strongest Bragg peak is over half a perfect crystal's. Glassy ones have 0.15 to 0.4 of it, and some lie between.", "The hybrid's gaps of these glasses can miss those of real films by about 2 eV either way. Silica's is 9.9 eV against a measured 8.9 (Afanas'ev and Stesmans, 2000), and MgO's barriers on GaN are 2.3 eV for holes and 0.1 for electrons, against a measured 1.2 and 2.8 (Supardan and colleagues, 2019)."], "quench_ps": 13.8, "partly_crystallised": false, "strongest_bragg_peak_of_the_cations": 0.33, "barriers_ev": {"electrons": 0.526, "holes": 1.622}, "r2scan_gap_at_one_k_point_ev": 2.247, "largest_force_left_ev_angstrom": 0.102, "structure_from_learned_potential": {"lattice_angstrom": [[9.567, 5.524, 0.0], [-9.567, 5.524, 0.0], [0.0, 0.0, 49.931]], "sites_fractional": [["Ga", 0.9971, 0.5002, 0.5614], ["Ga", 0.1666, 0.8357, 0.5624], ["Ga", 0.002, 0.0098, 0.5617], ["Ga", 0.1695, 0.3386, 0.5623], ["Ga", 0.3313, 0.6701, 0.5613], ["Ga", 0.3339, 0.1672, 0.5617], ["Ga", 0.5005, 0.5035, 0.5635], ["Ga", 0.6678, 0.84, 0.5623], ["Ga", 0.5031, 0.0032, 0.5615], ["Ga", 0.6644, 0.3329, 0.5629], ["Ga", 0.8323, 0.6706, 0.5647], ["Ga", 0.8339, 0.1718, 0.5582], ["N", 0.1637, 0.6685, 0.5488], ["N", 0.3334, 0.9995, 0.5492], ["N", 0.1705, 0.1721, 0.549], ["N", 0.3353, 0.5049, 0.5494], ["N", 0.4989, 0.8349, 0.5491], ["N", 0.4995, 0.3362, 0.5496], ["N", 0.6678, 0.6719, 0.5503], ["N", 0.8348, 0.0034, 0.5481], ["N", 0.6652, 0.171, 0.5477], ["N", 0.8302, 0.5022, 0.5504], ["N", 0.9994, 0.8379, 0.5505], ["N", 0.0042, 0.3387, 0.5485], ["Ga", 0.1664, 0.6671, 0.5099], ["Ga", 0.3332, 0.9996, 0.5101], ["Ga", 0.1674, 0.1675, 0.51], ["Ga", 0.3341, 0.5006, 0.5103], ["Ga", 0.5, 0.8335, 0.51], ["Ga", 0.5001, 0.334, 0.5104], ["Ga", 0.667, 0.6673, 0.5108], ["Ga", 0.8335, 0.9995, 0.5094], ["Ga", 0.6657, 0.1675, 0.5093], ["Ga", 0.8324, 0.5003, 0.5107], ["Ga", 0.9996, 0.8334, 0.5108], ["Ga", 0.0016, 0.3348, 0.5095], ["N", 0.0, 0.5, 0.4971], ["N", 0.1667, 0.8333, 0.4971], ["N", 0.0, 0.0, 0.4971], ["N", 0.1667, 0.3333, 0.4971], ["N", 0.3333, 0.6667, 0.4971], ["N", 0.3333, 0.1667, 0.4971], ["N", 0.5, 0.5, 0.4971], ["N", 0.6667, 0.8333, 0.4971], ["N", 0.5, 0.0, 0.4971], ["N", 0.6667, 0.3333, 0.4971], ["N", 0.8333, 0.6667, 0.4971], ["N", 0.8333, 0.1667, 0.4971], ["Ga", 0.0, 0.5, 0.4579], ["Ga", 0.1667, 0.8333, 0.4579], ["Ga", 0.0, 0.0, 0.4579], ["Ga", 0.1667, 0.3333, 0.4579], ["Ga", 0.3333, 0.6667, 0.4579], ["Ga", 0.3333, 0.1667, 0.4579], ["Ga", 0.5, 0.5, 0.4579], ["Ga", 0.6667, 0.8333, 0.4579], ["Ga", 0.5, 0.0, 0.4579], ["Ga", 0.6667, 0.3333, 0.4579], ["Ga", 0.8333, 0.6667, 0.4579], ["Ga", 0.8333, 0.1667, 0.4579], ["N", 0.1667, 0.6667, 0.4451], ["N", 0.3333, 1.0, 0.4451], ["N", 0.1667, 0.1667, 0.4451], ["N", 0.3333, 0.5, 0.4451], ["N", 0.5, 0.8333, 0.4451], ["N", 0.5, 0.3333, 0.4451], ["N", 0.6667, 0.6667, 0.4451], ["N", 0.8333, 1.0, 0.4451], ["N", 0.6667, 0.1667, 0.4451], ["N", 0.8333, 0.5, 0.4451], ["N", 0.0, 0.8333, 0.4451], ["N", 1.0, 0.3333, 0.4451], ["Ga", 0.1667, 0.6667, 0.4059], ["Ga", 0.3333, 1.0, 0.4059], ["Ga", 0.1667, 0.1667, 0.4059], ["Ga", 0.3333, 0.5, 0.4059], ["Ga", 0.5, 0.8333, 0.4059], ["Ga", 0.5, 0.3333, 0.4059], ["Ga", 0.6667, 0.6667, 0.4059], ["Ga", 0.8333, 1.0, 0.4059], ["Ga", 0.6667, 0.1667, 0.4059], ["Ga", 0.8333, 0.5, 0.4059], ["Ga", 0.0, 0.8333, 0.4059], ["Ga", 1.0, 0.3333, 0.4059], ["N", 0.0, 0.5, 0.3931], ["N", 0.1667, 0.8333, 0.3931], ["N", 0.0, 0.0, 0.3931], ["N", 0.1667, 0.3333, 0.3931], ["N", 0.3333, 0.6667, 0.3931], ["N", 0.3333, 0.1667, 0.3931], ["N", 0.5, 0.5, 0.3931], ["N", 0.6667, 0.8333, 0.3931], ["N", 0.5, 0.0, 0.3931], ["N", 0.6667, 0.3333, 0.3931], ["N", 0.8333, 0.6667, 0.3931], ["N", 0.8333, 0.1667, 0.3931], ["Ga", 0.0, 0.5, 0.3539], ["Ga", 0.1667, 0.8333, 0.3539], ["Ga", 0.0, 0.0, 0.3539], ["Ga", 0.1667, 0.3333, 0.3539], ["Ga", 0.3333, 0.6667, 0.3539], ["Ga", 0.3333, 0.1667, 0.3539], ["Ga", 0.5, 0.5, 0.3539], ["Ga", 0.6667, 0.8333, 0.3539], ["Ga", 0.5, 0.0, 0.3539], ["Ga", 0.6667, 0.3333, 0.3539], ["Ga", 0.8333, 0.6667, 0.3539], ["Ga", 0.8333, 0.1667, 0.3539], ["N", 0.1667, 0.6667, 0.341], ["N", 0.3333, 1.0, 0.341], ["N", 0.1667, 0.1667, 0.341], ["N", 0.3333, 0.5, 0.341], ["N", 0.5, 0.8333, 0.341], ["N", 0.5, 0.3333, 0.341], ["N", 0.6667, 0.6667, 0.341], ["N", 0.8333, 1.0, 0.341], ["N", 0.6667, 0.1667, 0.341], ["N", 0.8333, 0.5, 0.341], ["N", 0.0, 0.8333, 0.341], ["N", 1.0, 0.3333, 0.341], ["H", 0.3333, 1.0, 0.3206], ["H", 0.1667, 0.1667, 0.3206], ["H", 0.3333, 0.5, 0.3206], ["H", 0.5, 0.8333, 0.3206], ["H", 0.6667, 0.6667, 0.3206], ["H", 0.6667, 0.1667, 0.3206], ["H", 0.8333, 0.5, 0.3206], ["H", 0.0, 0.8333, 0.3206], ["H", 1.0, 0.3333, 0.3206], ["Ga", 0.9971, 0.498, 0.9993], ["Ga", 0.166, 0.8311, 0.9977], ["Ga", 0.0025, 0.0007, 0.9971], ["Ga", 0.168, 0.3347, 0.0002], ["Ga", 0.3364, 0.6686, 0.0005], ["Ga", 0.3323, 0.1646, 0.0023], ["Ga", 0.5018, 0.4995, 0.0021], ["Ga", 0.6682, 0.8345, 0.9999], ["Ga", 0.4992, 0.0002, 0.9994], ["Ga", 0.666, 0.3338, 0.0015], ["Ga", 0.8359, 0.6687, 1.0], ["Ga", 0.835, 0.1669, 1.0], ["N", 0.1658, 0.6635, 0.0117], ["N", 0.3334, 0.997, 0.0129], ["N", 0.1664, 0.1685, 0.0128], ["N", 0.3346, 0.5006, 0.0136], ["N", 0.5018, 0.8354, 0.0129], ["N", 0.4998, 0.3326, 0.0141], ["N", 0.6686, 0.6685, 0.0124], ["N", 0.8364, 0.0005, 0.0123], ["N", 0.6673, 0.1671, 0.0126], ["N", 0.8333, 0.5011, 0.0134], ["N", 0.0009, 0.8336, 0.0122], ["N", 0.0003, 0.3334, 0.0122], ["Ga", 0.1664, 0.6666, 0.0512], ["Ga", 0.3332, 0.9986, 0.0518], ["Ga", 0.1658, 0.1665, 0.0518], ["Ga", 0.3331, 0.4999, 0.0522], ["Ga", 0.5005, 0.8339, 0.0519], ["Ga", 0.5, 0.3331, 0.0527], ["Ga", 0.6676, 0.6675, 0.0519], ["Ga", 0.8347, 0.0001, 0.0514], ["Ga", 0.6666, 0.1663, 0.0518], ["Ga", 0.8337, 0.5006, 0.0521], ["Ga", 0.0007, 0.834, 0.0512], ["Ga", 0.0, 0.3335, 0.0516], ["N", 0.0, 0.5, 0.0648], ["N", 0.1667, 0.8333, 0.0648], ["N", 0.0, 0.0, 0.0648], ["N", 0.1667, 0.3333, 0.0648], ["N", 0.3333, 0.6667, 0.0648], ["N", 0.3333, 0.1667, 0.0648], ["N", 0.5, 0.5, 0.0648], ["N", 0.6667, 0.8333, 0.0648], ["N", 0.5, 0.0, 0.0648], ["N", 0.6667, 0.3333, 0.0648], ["N", 0.8333, 0.6667, 0.0648], ["N", 0.8333, 0.1667, 0.0648], ["Ga", 0.0, 0.5, 0.104], ["Ga", 0.1667, 0.8333, 0.104], ["Ga", 0.0, 0.0, 0.104], ["Ga", 0.1667, 0.3333, 0.104], ["Ga", 0.3333, 0.6667, 0.104], ["Ga", 0.3333, 0.1667, 0.104], ["Ga", 0.5, 0.5, 0.104], ["Ga", 0.6667, 0.8333, 0.104], ["Ga", 0.5, 0.0, 0.104], ["Ga", 0.6667, 0.3333, 0.104], ["Ga", 0.8333, 0.6667, 0.104], ["Ga", 0.8333, 0.1667, 0.104], ["N", 0.1667, 0.6667, 0.1169], ["N", 0.3333, 1.0, 0.1169], ["N", 0.1667, 0.1667, 0.1169], ["N", 0.3333, 0.5, 0.1169], ["N", 0.5, 0.8333, 0.1169], ["N", 0.5, 0.3333, 0.1169], ["N", 0.6667, 0.6667, 0.1169], ["N", 0.8333, 1.0, 0.1169], ["N", 0.6667, 0.1667, 0.1169], ["N", 0.8333, 0.5, 0.1169], ["N", 0.0, 0.8333, 0.1169], ["N", 1.0, 0.3333, 0.1169], ["Ga", 0.1667, 0.6667, 0.156], ["Ga", 0.3333, 1.0, 0.156], ["Ga", 0.1667, 0.1667, 0.156], ["Ga", 0.3333, 0.5, 0.156], ["Ga", 0.5, 0.8333, 0.156], ["Ga", 0.5, 0.3333, 0.156], ["Ga", 0.6667, 0.6667, 0.156], ["Ga", 0.8333, 1.0, 0.156], ["Ga", 0.6667, 0.1667, 0.156], ["Ga", 0.8333, 0.5, 0.156], ["Ga", 0.0, 0.8333, 0.156], ["Ga", 1.0, 0.3333, 0.156], ["N", 0.0, 0.5, 0.1689], ["N", 0.1667, 0.8333, 0.1689], ["N", 0.0, 0.0, 0.1689], ["N", 0.1667, 0.3333, 0.1689], ["N", 0.3333, 0.6667, 0.1689], ["N", 0.3333, 0.1667, 0.1689], ["N", 0.5, 0.5, 0.1689], ["N", 0.6667, 0.8333, 0.1689], ["N", 0.5, 0.0, 0.1689], ["N", 0.6667, 0.3333, 0.1689], ["N", 0.8333, 0.6667, 0.1689], ["N", 0.8333, 0.1667, 0.1689], ["Ga", 0.0, 0.5, 0.2081], ["Ga", 0.1667, 0.8333, 0.2081], ["Ga", 0.0, 0.0, 0.2081], ["Ga", 0.1667, 0.3333, 0.2081], ["Ga", 0.3333, 0.6667, 0.2081], ["Ga", 0.3333, 0.1667, 0.2081], ["Ga", 0.5, 0.5, 0.2081], ["Ga", 0.6667, 0.8333, 0.2081], ["Ga", 0.5, 0.0, 0.2081], ["Ga", 0.6667, 0.3333, 0.2081], ["Ga", 0.8333, 0.6667, 0.2081], ["Ga", 0.8333, 0.1667, 0.2081], ["N", 0.1667, 0.6667, 0.2209], ["N", 0.3333, 1.0, 0.2209], ["N", 0.1667, 0.1667, 0.2209], ["N", 0.3333, 0.5, 0.2209], ["N", 0.5, 0.8333, 0.2209], ["N", 0.5, 0.3333, 0.2209], ["N", 0.6667, 0.6667, 0.2209], ["N", 0.8333, 1.0, 0.2209], ["N", 0.6667, 0.1667, 0.2209], ["N", 0.8333, 0.5, 0.2209], ["N", 0.0, 0.8333, 0.2209], ["N", 1.0, 0.3333, 0.2209], ["H", 0.3333, 1.0, 0.2413], ["H", 0.1667, 0.1667, 0.2413], ["H", 0.3333, 0.5, 0.2413], ["H", 0.5, 0.8333, 0.2413], ["H", 0.6667, 0.6667, 0.2413], ["H", 0.6667, 0.1667, 0.2413], ["H", 0.8333, 0.5, 0.2413], ["H", 0.0, 0.8333, 0.2413], ["H", 1.0, 0.3333, 0.2413], ["O", 0.7203, 0.042, 0.8364], ["O", 0.4333, 0.2758, 0.8666], ["O", 0.7664, 0.9455, 0.6469], ["Nb", 0.0515, 0.4366, 0.8268], ["Y", 0.3588, 0.5309, 0.6278], ["Y", 0.6634, 0.5024, 0.6269], ["O", 0.6183, 0.0937, 0.6438], ["O", 0.3235, 0.8658, 0.6966], ["Nb", 0.676, 0.0021, 0.9458], ["Nb", 0.7735, 0.1517, 0.8058], ["Y", 0.7007, 0.9614, 0.735], ["O", 0.2597, 0.2678, 0.7111], ["O", 0.3487, 0.1662, 0.9655], ["O", 0.8204, 0.1521, 0.9626], ["O", 0.505, 0.5099, 0.6], ["O", 0.8907, 0.0387, 0.8733], ["O", 0.9022, 0.2911, 0.8554], ["O", 0.183, 0.3436, 0.5992], ["O", 0.0021, 0.4639, 0.7448], ["Nb", 0.9219, 0.6706, 0.6765], ["Nb", 0.8975, 0.4501, 0.8797], ["O", 0.0604, 0.7223, 0.6492], ["O", 0.4738, 0.3193, 0.7536], ["Nb", 0.4603, 0.9405, 0.6686], ["Nb", 0.083, 0.1118, 0.8002], ["Nb", 0.7269, 0.0498, 0.6187], ["O", 0.6392, 0.3215, 0.6005], ["O", 0.6757, 0.8541, 0.9626], ["O", 0.9344, 0.1894, 0.6373], ["O", 0.9451, 0.4732, 0.963], ["O", 0.8274, 0.6464, 0.9622], ["O", 0.9802, 0.6986, 0.7687], ["Nb", 0.9636, 0.833, 0.7469], ["Y", 0.3097, 0.1914, 0.6716], ["Nb", 0.1438, 0.647, 0.6185], ["O", 0.0167, 0.0393, 0.5987], ["O", 0.3613, 0.0174, 0.6494], ["O", 0.7488, 0.4157, 0.7668], ["Nb", 0.2981, 0.1827, 0.7374], ["Nb", 0.8215, 0.5027, 0.9434], ["O", 0.9814, 0.945, 0.7846], ["O", 0.0979, 0.9685, 0.8952], ["O", 0.9204, 0.5672, 0.9098], ["O", 0.0031, 0.5082, 0.5991], ["O", 0.248, 0.3284, 0.6488], ["O", 0.6105, 0.1683, 0.7977], ["O", 0.4403, 0.1564, 0.9161], ["O", 0.0209, 0.5535, 0.8497], ["O", 0.1668, 0.2536, 0.8861], ["Nb", 0.2233, 0.4438, 0.8841], ["O", 0.0316, 0.013, 0.9618], ["O", 0.8768, 0.3603, 0.8038], ["O", 0.1912, 0.5696, 0.6451], ["O", 0.38, 0.0529, 0.757], ["O", 0.5818, 0.115, 0.8685], ["O", 0.4848, 0.7943, 0.6552], ["Nb", 0.5864, 0.2427, 0.7649], ["O", 0.6765, 0.8899, 0.5979], ["O", 0.1156, 0.0579, 0.648], ["O", 0.7943, 0.2725, 0.8994], ["O", 0.3719, 0.6609, 0.9643], ["O", 0.8429, 0.7659, 0.6598], ["O", 0.6539, 0.3497, 0.9644], ["O", 0.1747, 0.835, 0.962], ["Nb", 0.4785, 0.3028, 0.9406], ["O", 0.3451, 0.14, 0.5985], ["O", 0.3061, 0.6666, 0.5987], ["O", 0.5356, 0.0312, 0.5981], ["Y", 0.1759, 0.9903, 0.9393], ["O", 0.6311, 0.1505, 0.7391], ["O", 0.0787, 0.4519, 0.8964], ["O", 0.3558, 0.5698, 0.9086], ["O", 0.5842, 0.0242, 0.6971], ["O", 0.7755, 0.0585, 0.7764], ["Nb", 0.7529, 0.116, 0.8747], ["O", 0.1185, 0.9975, 0.7362], ["O", 0.2185, 0.2024, 0.7752], ["O", 0.6649, 0.8146, 0.7001], ["O", 0.8325, 0.677, 0.6018], ["O", 0.1292, 0.0726, 0.8352], ["O", 0.3822, 0.1259, 0.7084], ["O", 0.9476, 0.7265, 0.7132], ["Nb", 0.9525, 0.5134, 0.773], ["O", 0.187, 0.3752, 0.9631], ["O", 0.1554, 0.8198, 0.6], ["O", 0.6435, 0.4109, 0.917], ["Nb", 0.5609, 0.2647, 0.884], ["O", 0.001, 0.2242, 0.8105], ["O", 0.6863, 0.002, 0.9072], ["Nb", 0.0933, 0.1976, 0.6271], ["Nb", 0.4332, 0.9837, 0.727], ["O", 0.8067, 0.8419, 0.7439], ["O", 0.5577, 0.5939, 0.6522], ["Nb", 0.0705, 0.0738, 0.8715], ["O", 0.4906, 0.4828, 0.9645], ["O", 0.5263, 0.0028, 0.9622], ["O", 0.7896, 0.5006, 0.6678], ["O", 0.3576, 0.3494, 0.9244], ["O", 0.8252, 0.187, 0.5942], ["O", 0.2207, 0.469, 0.8466], ["O", 0.7303, 0.4218, 0.8662], ["Nb", 0.658, 0.7812, 0.6651], ["Nb", 0.3464, 0.5039, 0.9461], ["O", 0.501, 0.2928, 0.6453], ["Y", 0.0068, 0.8654, 0.6227], ["Nb", 0.4885, 0.1562, 0.6202], ["O", 0.1176, 0.5557, 0.7981], ["O", 0.4853, 0.8674, 0.7431]]}, "structure_after_r2scan": {"lattice_angstrom": [[9.567, 5.524, 0.0], [-9.567, 5.524, 0.0], [0.0, 0.0, 49.931]], "sites_fractional": [["Ga", 0.9977, 0.4986, 0.5614], ["Ga", 0.1651, 0.8332, 0.5629], ["Ga", 0.0016, 0.0056, 0.5622], ["Ga", 0.1699, 0.3365, 0.5626], ["Ga", 0.3326, 0.6683, 0.5612], ["Ga", 0.3316, 0.1662, 0.5612], ["Ga", 0.5013, 0.5016, 0.5642], ["Ga", 0.6682, 0.8392, 0.5621], ["Ga", 0.4984, 0.999, 0.5599], ["Ga", 0.6628, 0.3289, 0.5622], ["Ga", 0.8312, 0.667, 0.5651], ["Ga", 0.834, 0.1694, 0.5592], ["N", 0.1645, 0.6672, 0.5489], ["N", 0.3291, 0.9984, 0.5486], ["N", 0.1679, 0.1698, 0.549], ["N", 0.3359, 0.5025, 0.5497], ["N", 0.4992, 0.8329, 0.5487], ["N", 0.4989, 0.3344, 0.5495], ["N", 0.6675, 0.67, 0.5506], ["N", 0.8359, 0.0026, 0.5483], ["N", 0.6653, 0.1671, 0.5479], ["N", 0.8298, 0.4992, 0.5505], ["N", 0.9978, 0.8343, 0.5506], ["N", 0.0041, 0.3365, 0.5488], ["Ga", 0.1666, 0.6672, 0.51], ["Ga", 0.332, 0.9994, 0.5098], ["Ga", 0.1667, 0.1671, 0.51], ["Ga", 0.3342, 0.5002, 0.5105], ["Ga", 0.5001, 0.833, 0.5097], ["Ga", 0.4999, 0.334, 0.5104], ["Ga", 0.667, 0.6669, 0.511], ["Ga", 0.8338, 0.9997, 0.5097], ["Ga", 0.6663, 0.1672, 0.5093], ["Ga", 0.8326, 0.5003, 0.5107], ["Ga", 0.9993, 0.833, 0.5109], ["Ga", 0.0016, 0.3344, 0.5098], ["N", 0.0, 0.5, 0.4971], ["N", 0.1667, 0.8333, 0.4971], ["N", 0.0, 0.0, 0.4971], ["N", 0.1667, 0.3333, 0.4971], ["N", 0.3333, 0.6667, 0.4971], ["N", 0.3333, 0.1667, 0.4971], ["N", 0.5, 0.5, 0.4971], ["N", 0.6667, 0.8333, 0.4971], ["N", 0.5, 0.0, 0.4971], ["N", 0.6667, 0.3333, 0.4971], ["N", 0.8333, 0.6667, 0.4971], ["N", 0.8333, 0.1667, 0.4971], ["Ga", 0.0, 0.5, 0.4579], ["Ga", 0.1667, 0.8333, 0.4579], ["Ga", 0.0, 0.0, 0.4579], ["Ga", 0.1667, 0.3333, 0.4579], ["Ga", 0.3333, 0.6667, 0.4579], ["Ga", 0.3333, 0.1667, 0.4579], ["Ga", 0.5, 0.5, 0.4579], ["Ga", 0.6667, 0.8333, 0.4579], ["Ga", 0.5, 0.0, 0.4579], ["Ga", 0.6667, 0.3333, 0.4579], ["Ga", 0.8333, 0.6667, 0.4579], ["Ga", 0.8333, 0.1667, 0.4579], ["N", 0.1667, 0.6667, 0.4451], ["N", 0.3333, 1.0, 0.4451], ["N", 0.1667, 0.1667, 0.4451], ["N", 0.3333, 0.5, 0.4451], ["N", 0.5, 0.8333, 0.4451], ["N", 0.5, 0.3333, 0.4451], ["N", 0.6667, 0.6667, 0.4451], ["N", 0.8333, 1.0, 0.4451], ["N", 0.6667, 0.1667, 0.4451], ["N", 0.8333, 0.5, 0.4451], ["N", 0.0, 0.8333, 0.4451], ["N", 1.0, 0.3333, 0.4451], ["Ga", 0.1667, 0.6667, 0.4059], ["Ga", 0.3333, 1.0, 0.4059], ["Ga", 0.1667, 0.1667, 0.4059], ["Ga", 0.3333, 0.5, 0.4059], ["Ga", 0.5, 0.8333, 0.4059], ["Ga", 0.5, 0.3333, 0.4059], ["Ga", 0.6667, 0.6667, 0.4059], ["Ga", 0.8333, 1.0, 0.4059], ["Ga", 0.6667, 0.1667, 0.4059], ["Ga", 0.8333, 0.5, 0.4059], ["Ga", 0.0, 0.8333, 0.4059], ["Ga", 1.0, 0.3333, 0.4059], ["N", 0.0, 0.5, 0.3931], ["N", 0.1667, 0.8333, 0.3931], ["N", 0.0, 0.0, 0.3931], ["N", 0.1667, 0.3333, 0.3931], ["N", 0.3333, 0.6667, 0.3931], ["N", 0.3333, 0.1667, 0.3931], ["N", 0.5, 0.5, 0.3931], ["N", 0.6667, 0.8333, 0.3931], ["N", 0.5, 0.0, 0.3931], ["N", 0.6667, 0.3333, 0.3931], ["N", 0.8333, 0.6667, 0.3931], ["N", 0.8333, 0.1667, 0.3931], ["Ga", 0.0, 0.5, 0.3539], ["Ga", 0.1667, 0.8333, 0.3539], ["Ga", 0.0, 0.0, 0.3539], ["Ga", 0.1667, 0.3333, 0.3539], ["Ga", 0.3333, 0.6667, 0.3539], ["Ga", 0.3333, 0.1667, 0.3539], ["Ga", 0.5, 0.5, 0.3539], ["Ga", 0.6667, 0.8333, 0.3539], ["Ga", 0.5, 0.0, 0.3539], ["Ga", 0.6667, 0.3333, 0.3539], ["Ga", 0.8333, 0.6667, 0.3539], ["Ga", 0.8333, 0.1667, 0.3539], ["N", 0.1667, 0.6667, 0.341], ["N", 0.3333, 1.0, 0.341], ["N", 0.1667, 0.1667, 0.341], ["N", 0.3333, 0.5, 0.341], ["N", 0.5, 0.8333, 0.341], ["N", 0.5, 0.3333, 0.341], ["N", 0.6667, 0.6667, 0.341], ["N", 0.8333, 1.0, 0.341], ["N", 0.6667, 0.1667, 0.341], ["N", 0.8333, 0.5, 0.341], ["N", 0.0, 0.8333, 0.341], ["N", 1.0, 0.3333, 0.341], ["H", 0.3333, 1.0, 0.3206], ["H", 0.1667, 0.1667, 0.3206], ["H", 0.3333, 0.5, 0.3206], ["H", 0.5, 0.8333, 0.3206], ["H", 0.6667, 0.6667, 0.3206], ["H", 0.6667, 0.1667, 0.3206], ["H", 0.8333, 0.5, 0.3206], ["H", 0.0, 0.8333, 0.3206], ["H", 1.0, 0.3333, 0.3206], ["Ga", 0.9962, 0.4955, 0.0004], ["Ga", 0.1658, 0.8305, 0.998], ["Ga", 0.0018, 0.999, 0.9975], ["Ga", 0.1673, 0.3331, 0.9999], ["Ga", 0.3356, 0.6676, 0.0004], ["Ga", 0.3321, 0.1635, 0.0014], ["Ga", 0.5007, 0.4977, 0.0008], ["Ga", 0.6677, 0.8327, 0.0006], ["Ga", 0.4987, 0.9986, 1.0], ["Ga", 0.6652, 0.332, 0.0013], ["Ga", 0.8363, 0.6669, 0.9995], ["Ga", 0.8339, 0.1644, 0.9995], ["N", 0.1655, 0.6624, 0.0118], ["N", 0.3332, 0.9971, 0.0129], ["N", 0.167, 0.1674, 0.0125], ["N", 0.3348, 0.4996, 0.0131], ["N", 0.5009, 0.8334, 0.0131], ["N", 0.4991, 0.3318, 0.0135], ["N", 0.6681, 0.6655, 0.0119], ["N", 0.8356, 0.9991, 0.0125], ["N", 0.6673, 0.1661, 0.0125], ["N", 0.8318, 0.4995, 0.0135], ["N", 0.0, 0.8317, 0.0123], ["N", 0.9996, 0.3303, 0.0123], ["Ga", 0.1665, 0.6666, 0.0514], ["Ga", 0.3331, 0.999, 0.0518], ["Ga", 0.1661, 0.1665, 0.0517], ["Ga", 0.3333, 0.4998, 0.052], ["Ga", 0.5002, 0.8336, 0.0521], ["Ga", 0.4997, 0.3331, 0.0524], ["Ga", 0.6674, 0.6667, 0.0517], ["Ga", 0.8346, 0.0002, 0.0515], ["Ga", 0.6668, 0.1663, 0.0518], ["Ga", 0.8333, 0.5006, 0.0522], ["Ga", 0.0002, 0.8336, 0.0513], ["Ga", 0.9999, 0.3327, 0.0518], ["N", 0.0, 0.5, 0.0648], ["N", 0.1667, 0.8333, 0.0648], ["N", 0.0, 0.0, 0.0648], ["N", 0.1667, 0.3333, 0.0648], ["N", 0.3333, 0.6667, 0.0648], ["N", 0.3333, 0.1667, 0.0648], ["N", 0.5, 0.5, 0.0648], ["N", 0.6667, 0.8333, 0.0648], ["N", 0.5, 0.0, 0.0648], ["N", 0.6667, 0.3333, 0.0648], ["N", 0.8333, 0.6667, 0.0648], ["N", 0.8333, 0.1667, 0.0648], ["Ga", 0.0, 0.5, 0.104], ["Ga", 0.1667, 0.8333, 0.104], ["Ga", 0.0, 0.0, 0.104], ["Ga", 0.1667, 0.3333, 0.104], ["Ga", 0.3333, 0.6667, 0.104], ["Ga", 0.3333, 0.1667, 0.104], ["Ga", 0.5, 0.5, 0.104], ["Ga", 0.6667, 0.8333, 0.104], ["Ga", 0.5, 0.0, 0.104], ["Ga", 0.6667, 0.3333, 0.104], ["Ga", 0.8333, 0.6667, 0.104], ["Ga", 0.8333, 0.1667, 0.104], ["N", 0.1667, 0.6667, 0.1169], ["N", 0.3333, 1.0, 0.1169], ["N", 0.1667, 0.1667, 0.1169], ["N", 0.3333, 0.5, 0.1169], ["N", 0.5, 0.8333, 0.1169], ["N", 0.5, 0.3333, 0.1169], ["N", 0.6667, 0.6667, 0.1169], ["N", 0.8333, 1.0, 0.1169], ["N", 0.6667, 0.1667, 0.1169], ["N", 0.8333, 0.5, 0.1169], ["N", 0.0, 0.8333, 0.1169], ["N", 1.0, 0.3333, 0.1169], ["Ga", 0.1667, 0.6667, 0.156], ["Ga", 0.3333, 1.0, 0.156], ["Ga", 0.1667, 0.1667, 0.156], ["Ga", 0.3333, 0.5, 0.156], ["Ga", 0.5, 0.8333, 0.156], ["Ga", 0.5, 0.3333, 0.156], ["Ga", 0.6667, 0.6667, 0.156], ["Ga", 0.8333, 1.0, 0.156], ["Ga", 0.6667, 0.1667, 0.156], ["Ga", 0.8333, 0.5, 0.156], ["Ga", 0.0, 0.8333, 0.156], ["Ga", 1.0, 0.3333, 0.156], ["N", 0.0, 0.5, 0.1689], ["N", 0.1667, 0.8333, 0.1689], ["N", 0.0, 0.0, 0.1689], ["N", 0.1667, 0.3333, 0.1689], ["N", 0.3333, 0.6667, 0.1689], ["N", 0.3333, 0.1667, 0.1689], ["N", 0.5, 0.5, 0.1689], ["N", 0.6667, 0.8333, 0.1689], ["N", 0.5, 0.0, 0.1689], ["N", 0.6667, 0.3333, 0.1689], ["N", 0.8333, 0.6667, 0.1689], ["N", 0.8333, 0.1667, 0.1689], ["Ga", 0.0, 0.5, 0.2081], ["Ga", 0.1667, 0.8333, 0.2081], ["Ga", 0.0, 0.0, 0.2081], ["Ga", 0.1667, 0.3333, 0.2081], ["Ga", 0.3333, 0.6667, 0.2081], ["Ga", 0.3333, 0.1667, 0.2081], ["Ga", 0.5, 0.5, 0.2081], ["Ga", 0.6667, 0.8333, 0.2081], ["Ga", 0.5, 0.0, 0.2081], ["Ga", 0.6667, 0.3333, 0.2081], ["Ga", 0.8333, 0.6667, 0.2081], ["Ga", 0.8333, 0.1667, 0.2081], ["N", 0.1667, 0.6667, 0.2209], ["N", 0.3333, 1.0, 0.2209], ["N", 0.1667, 0.1667, 0.2209], ["N", 0.3333, 0.5, 0.2209], ["N", 0.5, 0.8333, 0.2209], ["N", 0.5, 0.3333, 0.2209], ["N", 0.6667, 0.6667, 0.2209], ["N", 0.8333, 1.0, 0.2209], ["N", 0.6667, 0.1667, 0.2209], ["N", 0.8333, 0.5, 0.2209], ["N", 0.0, 0.8333, 0.2209], ["N", 1.0, 0.3333, 0.2209], ["H", 0.3333, 1.0, 0.2413], ["H", 0.1667, 0.1667, 0.2413], ["H", 0.3333, 0.5, 0.2413], ["H", 0.5, 0.8333, 0.2413], ["H", 0.6667, 0.6667, 0.2413], ["H", 0.6667, 0.1667, 0.2413], ["H", 0.8333, 0.5, 0.2413], ["H", 0.0, 0.8333, 0.2413], ["H", 1.0, 0.3333, 0.2413], ["O", 0.6911, 0.9816, 0.8402], ["O", 0.4621, 0.306, 0.8681], ["O", 0.8063, 0.9047, 0.6419], ["Nb", 0.0514, 0.3652, 0.8304], ["Y", 0.3723, 0.5322, 0.6296], ["Y", 0.6659, 0.4821, 0.6274], ["O", 0.6359, 0.061, 0.6405], ["O", 0.3331, 0.8188, 0.6912], ["Nb", 0.666, 0.9905, 0.9464], ["Nb", 0.7687, 0.0896, 0.8097], ["Y", 0.6898, 0.8802, 0.7416], ["O", 0.2614, 0.2189, 0.7162], ["O", 0.3498, 0.1674, 0.9643], ["O", 0.8141, 0.1423, 0.9623], ["O", 0.51, 0.5052, 0.6009], ["O", 0.8695, 0.9963, 0.8776], ["O", 0.8829, 0.2344, 0.8555], ["O", 0.1894, 0.3371, 0.5996], ["O", 0.0252, 0.4018, 0.7479], ["Nb", 0.9344, 0.6334, 0.6764], ["Nb", 0.9148, 0.4052, 0.8833], ["O", 0.0693, 0.7123, 0.6486], ["O", 0.4758, 0.2499, 0.7557], ["Nb", 0.4668, 0.9174, 0.6641], ["Nb", 0.0731, 0.0358, 0.8036], ["Nb", 0.7687, 0.043, 0.6208], ["O", 0.6321, 0.3066, 0.5995], ["O", 0.6673, 0.8444, 0.9633], ["O", 0.9572, 0.1746, 0.6393], ["O", 0.9401, 0.4592, 0.9647], ["O", 0.8326, 0.641, 0.9616], ["O", 0.9807, 0.6288, 0.7697], ["Nb", 0.9604, 0.7617, 0.7482], ["Y", 0.3193, 0.1716, 0.6736], ["Nb", 0.1509, 0.6435, 0.6176], ["O", 0.0159, 0.028, 0.5994], ["O", 0.3711, 0.0007, 0.6474], ["O", 0.7599, 0.3398, 0.7645], ["Nb", 0.2934, 0.117, 0.7401], ["Nb", 0.8239, 0.4926, 0.9439], ["O", 0.9709, 0.8743, 0.7866], ["O", 0.0435, 0.8806, 0.8992], ["O", 0.9372, 0.5277, 0.9118], ["O", 0.008, 0.5026, 0.5988], ["O", 0.2666, 0.3207, 0.6496], ["O", 0.6099, 0.11, 0.7985], ["O", 0.449, 0.1585, 0.9152], ["O", 0.0459, 0.496, 0.854], ["O", 0.1662, 0.1629, 0.8913], ["Nb", 0.2305, 0.363, 0.8887], ["O", 0.0273, 0.0078, 0.9622], ["O", 0.8778, 0.2971, 0.8056], ["O", 0.2033, 0.5707, 0.6448], ["O", 0.3858, 0.9895, 0.7547], ["O", 0.5786, 0.1062, 0.8684], ["O", 0.5114, 0.7767, 0.6522], ["Nb", 0.5903, 0.1725, 0.7646], ["O", 0.6779, 0.8908, 0.5974], ["O", 0.1368, 0.0485, 0.6475], ["O", 0.7867, 0.2326, 0.9017], ["O", 0.3629, 0.6582, 0.9638], ["O", 0.8496, 0.7316, 0.6646], ["O", 0.6516, 0.3433, 0.9639], ["O", 0.1731, 0.8342, 0.9624], ["Nb", 0.4786, 0.2996, 0.9394], ["O", 0.3316, 0.1543, 0.599], ["O", 0.3141, 0.6635, 0.5984], ["O", 0.4883, 0.0126, 0.596], ["Y", 0.1627, 0.979, 0.9386], ["O", 0.6358, 0.0697, 0.7403], ["O", 0.0694, 0.3497, 0.8977], ["O", 0.3295, 0.5401, 0.9081], ["O", 0.5776, 0.0177, 0.6924], ["O", 0.7591, 0.9806, 0.7821], ["Nb", 0.7294, 0.0713, 0.8764], ["O", 0.1105, 0.9353, 0.7395], ["O", 0.2158, 0.1253, 0.7799], ["O", 0.6942, 0.823, 0.6991], ["O", 0.8297, 0.6637, 0.6024], ["O", 0.0993, 0.9882, 0.8396], ["O", 0.3613, 0.0627, 0.7083], ["O", 0.958, 0.67, 0.7142], ["Nb", 0.9603, 0.4457, 0.7747], ["O", 0.1862, 0.3677, 0.9627], ["O", 0.1502, 0.8117, 0.6001], ["O", 0.6526, 0.4099, 0.9167], ["Nb", 0.5786, 0.268, 0.8836], ["O", 0.9877, 0.1475, 0.8137], ["O", 0.6504, 0.9611, 0.9082], ["Nb", 0.1196, 0.1918, 0.627], ["Nb", 0.4397, 0.931, 0.7227], ["O", 0.795, 0.7561, 0.7456], ["O", 0.5713, 0.5757, 0.6547], ["Nb", 0.0354, 0.9966, 0.8752], ["O", 0.4875, 0.4797, 0.9628], ["O", 0.5197, 0.9956, 0.9628], ["O", 0.8062, 0.4679, 0.6644], ["O", 0.3532, 0.3432, 0.9216], ["O", 0.8296, 0.1802, 0.5954], ["O", 0.2057, 0.3672, 0.8508], ["O", 0.7613, 0.4038, 0.8677], ["Nb", 0.6777, 0.7656, 0.6648], ["Nb", 0.3409, 0.5039, 0.9456], ["O", 0.5044, 0.2737, 0.6464], ["Y", 0.9925, 0.8491, 0.6254], ["Nb", 0.4721, 0.143, 0.6172], ["O", 0.1189, 0.4831, 0.8016], ["O", 0.471, 0.7948, 0.7363]]}, "definitions": "The barrier for holes is the channel's valence edge less the insulator's, and that for electrons is the insulator's conduction edge less the channel's. By our own rule, the glass's valence edge passes over one filled level for every 20 anions, which in oxides usually puts it 0.2 to 0.7 eV under the highest, and with nitrogen can put it further. Its conduction edge passes over up to as many empty levels that are spread over fewer than ten atoms.", "run_times": ["r²SCAN and HSE06 on the channel's crystal (4 atoms): 11 s on 16 vCPUs (Intel Xeon).", "melt, quench and vibrations of the glass with PET-MAD, 6 runs (99 atoms): 2,454 to 2,585 s each on 4 vCPUs (AMD EPYC).", "r²SCAN relaxation of the glass in the DFT code, 6 runs (99 atoms): 217 to 1,347 s each on 16 vCPUs (AMD EPYC, Intel Xeon).", "levels of the glass in the DFT code, once with HSE06 and twice with dielectric-dependent PBE0, 6 runs (99 atoms): 314 to 1,065 s each on 16 vCPUs (AMD EPYC, Intel Xeon).", "melt and quench of the insulator on the channel with PET-MAD, 10 runs (276 atoms): 580 to 2,749 s each on 16 vCPUs (AMD EPYC, Intel Xeon).", "r²SCAN relaxation of the stack in the DFT code, 10 runs (366 atoms): 575 to 932 s each on 16 vCPUs (Intel Xeon)."]}